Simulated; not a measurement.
{"step": "Al(iPr-amd)(C2H5)2* → Al(iPr-amd)(C2H5)* + C2H5*", "abbreviations": {"iPr-amd": "N,N'-diisopropylacetamidinate, C8H17N2"}, "face": "NiAl(100)", "about": "Part of a network of reactions for the thermal atomic layer deposition of NiAl on itself. The slab was cut from the crystal at rev-vdW-DF2's lattice (a = 2.881 Å), and is 8.6 Å thick, with its lowest 57% of atoms held and Al outermost. In rev-vdW-DF2 its surface energy is 26% above that of the lowest face that was tried, (110), at chemical potentials midway between those of the film's equilibria with its two neighbouring solids. In rev-vdW-DF2's tests of this slab with Cl, CO and an adatom, a finer k-mesh than the energies' moved an energy of adsorption by up to 0.02 eV (1.4%), a wider cell (where the site was the same) by 0.007 eV (0.4%), and more held layers by 0.03 eV (1.9%), where the percentages are of those energies' mean size.", "method": "Plane-wave PAW DFT in our DFT code. rev-vdW-DF2 made the structures and vibrations, from starts that learned potentials proposed, and r²SCAN+rVV10, optB88-vdW and RPBE are single points on those structures. optB88-vdW is close kin to rev-vdW-DF2, so their agreement shows little, and RPBE has no dispersion, so it binds large fragments too weakly. A star marks what is adsorbed. Each fragment is alone in its cell on a clean face, where a film that grows is crowded and rough. Energies are electronic, with no zero-point energy unless they say so. The slab is Al72Ni54, with its lowest 72 atoms held, in a cell of 1.49 nm² by 27.5 Å, with a dipole correction. Its k-mesh is 2×2 shifted for structures and 3×3 shifted for energies, which are extrapolated from a Gaussian smearing of 0.2 eV. Each energy had a search for lower electronic states. rev-vdW-DF2's also tested for a magnet, and the other methods have spin only where it found one. Wavenumbers are with the slab held still, so by the reduced mass the stretch of a bond to one of its atoms is too low, by up to about half where that atom is much the lighter. Reactants and products are each at their lowest found, and apart, from runs that aren't among those timed here. Free molecules and solids were relaxed in rev-vdW-DF2 too, in cells and meshes of their own, and each method has one cutoff for them and the slab. Atoms count as bonded within 1.22 times the sum of their covalent radii plus 0.1 Å, and hollows of different stacking aren't told apart.", "search": "The learned potential PET-MAD began 18 scans and 40 guesses with the bonds half made, and refined the lowest, which it also tried at 24 other places. Another learned potential climbed from 32 copies of the lowest tops. A second search began from a low pose of Al(iPr-amd)(C2H5)2* that DFT had relaxed, and DFT also tried pulling that apart. DFT tried 4 of the lowest paths, and a lower one may exist. Moves between sites and conformers are taken to be faster than the step. One calculator jumped between all these structures, which is the likely cause of any warning on its trajectory's energy.", "known_errors": ["Against 15 barriers of small molecules on Ru, Rh, Ir and NiAl, derived from measurements (three are those of functionals that match molecular beams, one of them RPBE), the mean absolute error was 0.41 eV (46% of the mean size) in rev-vdW-DF2, 0.50 (55%) in r²SCAN+rVV10, 0.35 (39%) in optB88-vdW and 0.16 (18%) in RPBE. On average rev-vdW-DF2 put the 7 from the gas 0.56 eV (77%) too low, the 5 splittings on the surface 0.29 eV (31%) too low and the 3 recombinations 0.28 eV (22%) too high. In rev-vdW-DF2, 29 differences between them of over 0.2 eV (0.87 on average) were 58% off, and 86% had the right sign. So rev-vdW-DF2 missed our pass mark (0.2 eV and 25%, with differences under 50% off and 85% right in sign). RPBE met it. Trends between faces are barely tested. No measured case had a halogen, a precursor or a large ligand, or was on Mo or a silicide.", "In all 26 whole reactions that were checked against tabulated enthalpies (of metal halides, carbonyls and RuO₄), all four methods put the way from the gaseous precursor to the film too far uphill, by a mean 1.6 to 1.9 eV a molecule (47% to 57% of the mean size). Their spread doesn't show this error, and how it's shared among the steps is unknown.", "A random 162 steps were searched again on PET-MAD alone, about three times as hard and from another seed. In rev-vdW-DF2 its top was over 0.1 eV lower (about 14% of a typical barrier) in 24, and that much higher in 11. Only 10 of the lower ones were converged saddles that lead to the products, and those were at most 0.5 eV lower.", "As a test of the program alone, VASP made r²SCAN+rVV10 single points on the same structures for 1099 steps of smaller fragments without spin. Its barriers differed from our DFT code's by a mean 0.004 eV (0.6% of their mean size), and by at most 0.03."], "outcome": "The top is a saddle that was converged on DFT's forces, with a negative curvature along its mode. DFT relaxations from its two sides gave the structures before and after it. Those could stop at 0.05 eV/Å, so either may be a shelf and no true minimum. The Al–C distance is already 2.62 Å in the minimum before this saddle, as such a bond is stretched in the reactant too.", "top_above_the_reactants_eV": {"rev-vdW-DF2": 0.32, "r²SCAN+rVV10": 0.35, "optB88-vdW": 0.34, "RPBE": 0.27, "range": "0.08 eV, 25% of their mean size (0.03 eV without RPBE)"}, "top_above_the_free_molecule_eV": {"rev-vdW-DF2": -1.87, "r²SCAN+rVV10": -2.08, "optB88-vdW": -1.97, "RPBE": 0.82, "range": "2.90 eV, 172% of their mean size (0.21 eV without RPBE)", "signs": "differ, but only by RPBE's"}, "reaction_energy_eV": {"rev-vdW-DF2": -0.99, "r²SCAN+rVV10": -1.0, "optB88-vdW": -1.05, "RPBE": -1.28, "range": "0.29 eV, 27% of their mean size (0.06 eV without RPBE)", "signs": "agree"}, "rates": {"about": "By transition-state theory, at kT/h over the highest in free energy of the top and the two sides, with no tunnelling, diffusion or count of equivalent paths. Where two fragments meet, a constant is per site, and is to be multiplied by both coverages. The adsorbate's atoms vibrate harmonically on a rigid slab, with imaginary modes and those under 50 cm⁻¹ raised to that, which understates the entropy of what is loosely bound.", "°C": [200, 300, 400], "forward": {"rev-vdW-DF2_zero_point_change_to_the_top_eV": -0.04, "rev-vdW-DF2_prefactor_over_the_top_at_300_°C_per_s": "2.5e+12", "log10_rate_constant_per_s": {"rev-vdW-DF2": [9.3, 9.9, 10.3], "r²SCAN+rVV10": [9.0, 9.6, 10.0], "optB88-vdW": [9.2, 9.7, 10.1], "RPBE": [9.9, 10.3, 10.6], "range": [0.9, 0.7, 0.6], "range_without_RPBE": [0.3, 0.3, 0.3]}}, "backward": {"rev-vdW-DF2_zero_point_change_to_the_top_eV": -0.02, "rev-vdW-DF2_prefactor_over_the_top_at_300_°C_per_s": "3.8e+11", "log10_rate_constant_per_s": {"rev-vdW-DF2": [-2.2, 0.2, 1.9], "r²SCAN+rVV10": [-2.6, -0.1, 1.6], "optB88-vdW": [-3.0, -0.5, 1.3], "RPBE": [-4.7, -1.9, 0.1], "range": [2.5, 2.1, 1.8], "range_without_RPBE": [0.8, 0.7, 0.6]}}, "from_the_gas": {"about": "Of an ideal gas that is trapped at every collision, and then either leaves or takes this step, on 15 sites a nm².", "collisions_per_site_and_s_at_10_Pa": [5400.0, 4900.0, 4500.0], "log10_chance_per_collision": {"rev-vdW-DF2": [0.0, 0.0, 0.0], "r²SCAN+rVV10": [0.0, 0.0, 0.0], "optB88-vdW": [0.0, 0.0, 0.0], "RPBE": [-18.4, -16.9, -15.8], "range": [18.4, 16.9, 15.8], "range_without_RPBE": [0.0, 0.0, 0.0]}}}, "in_rev-vdW-DF2": {"apart": {"Al(iPr-amd)(C2H5)2*": "Al to 3 Al; C to 1 Al (×2); N to 2 Al; N to 1 Al", "Al(iPr-amd)(C2H5)*": "Al to 3 Al; C to 1 Al; N to 1 Al (×2)", "C2H5*": "C to 1 Al"}, "along_the_path": {"before": {"eV_against_the_top_on_the_structures_mesh": -0.27, "parting_Al1–C2_Å": 2.62, "bonded": "Al to 3 Al; C to 1 Al (×2); N to 2 Al; N to 1 Al"}, "top": {"eV_against_the_top_on_the_structures_mesh": 0.0, "parting_Al1–C2_Å": 3.56, "bonded": "Al to 3 Al; C to 2 Al; H to 1 Al; C to 1 Al; N to 2 Al; N to 1 Al"}, "after": {"eV_against_the_top_on_the_structures_mesh": -1.12, "parting_Al1–C2_Å": 4.66, "bonded": "Al to 3 Al; C to 1 Al (×2); N to 2 Al; N to 1 Al"}}, "at_the_top": {"bonds_to_the_slab_Å": {"Al1–Al(s)": [2.52, 2.92, 3.02], "C2–Al(s)": [2.18, 2.43], "H4–Al(s)": [1.96], "C20–Al(s)": [2.19], "N21–Al(s)": [2.01, 2.09], "N32–Al(s)": [2.04]}, "own_bonds_Å": {"C2–H4": 1.14, "C2–C5": 1.53, "Al1–C9": 2.0, "C9–C12": 1.54, "C16–C20": 1.53, "C20–N21": 1.54, "N21–C22": 1.52, "C22–C24": 1.53, "C22–C28": 1.53, "Al1–N32": 2.0, "C20–N32": 1.52, "N32–C33": 1.51, "C33–C35": 1.53, "C33–C39": 1.53}, "bader_charge_e": "not given, as its basins were doubtful", "work_function_eV": {"clean": 4.24, "with_it": 3.44}, "largest_move_of_a_slab_atom_Å": 0.23, "wavenumbers_cm-1": "25i 60 68 81 88 99 103 109 131 141 146 156 169 180 189 193 203 213 217 219 222 232 238 243 262 272 287 305 342 356 369 375 384 414 421 460 505 511 565 574 586 626 641 711 773 802 826 852 881 888 890 900 904 922 926 932 945 969 979 1016 1046 1057 1096 1100 1110 1117 1138 1143 1152 1155 1191 1209 1292 1305 1312 1341 1348 1350 1354 1361 1364 1371 1377 1381 1393 1400 1407 1417 1420 1423 1426 1427 1439 1440 1443 1445 1450 1461 1479 2502 2752 2877 2889 2899 2907 2911 2924 2932 2935 2937 2952 2953 2956 2960 2968 2970 2975 2981 2992 2996 3007 3012 3029 3036 3052 3092", "structure_Å": "Al1 0.00 0.00 2.14; C2 3.17 -1.59 1.93; H3 2.30 -2.00 2.47; H4 3.77 -2.57 1.86; C5 4.01 -0.69 2.83; H6 4.98 -0.44 2.37; H7 4.22 -1.15 3.81; H8 3.51 0.27 3.02; C9 0.81 0.31 3.95; H10 1.60 -0.42 4.15; H11 0.07 0.17 4.75; C12 1.37 1.74 4.02; H13 0.56 2.49 3.93; H14 1.89 1.94 4.97; H15 2.08 1.96 3.20; C16 -0.41 -3.20 2.91; H17 0.47 -2.56 3.03; H18 -0.87 -3.29 3.91; H19 -0.04 -4.20 2.63; C20 -1.31 -2.63 1.80; N21 -2.55 -3.48 1.50; C22 -3.36 -4.28 2.52; H23 -3.88 -5.00 1.83; C24 -4.53 -3.57 3.20; H25 -5.08 -2.91 2.49; H26 -5.25 -4.33 3.54; H27 -4.25 -2.97 4.08; C28 -2.61 -5.20 3.49; H29 -2.25 -4.69 4.38; H30 -1.77 -5.70 3.00; H31 -3.31 -5.98 3.82; N32 -1.62 -1.16 1.97; C33 -2.67 -0.77 2.99; H34 -3.64 -1.16 2.62; C35 -2.44 -1.31 4.41; H36 -1.49 -0.96 4.82; H37 -3.25 -0.94 5.06; H38 -2.45 -2.40 4.47; C39 -2.78 0.75 3.10; H40 -3.67 1.01 3.70; H41 -2.89 1.24 2.12; H42 -1.90 1.19 3.59; Al(s) -1.92 -0.61 0.03; Al(s) 0.10 1.48 0.10; Al(s) 2.18 -0.73 0.19; Al(s) 4.12 -2.61 -0.07; Al(s) -0.02 -2.66 0.03; Al(s) -1.99 -4.65 -0.04; Al(s) -3.82 -2.72 0.02"}}, "notes": ["Whatever has over nine atoms other than H is in a wider cell than the rest. Each energy is taken against its own cell's clean slab.", "In RPBE the reactant lies above the free molecule at this structure, so that method's rates here mean little.", "No barrier was sought between the gas and its adsorbed state."], "doubts": ["Some of these results are doubtful; see the notes after them."], "notes_on_the_results": {"doubts": ["Al(iPr-amd)(C2H5)2* is 0.37 eV higher in rev-vdW-DF2 in the lowest pose found with no bond past the usual limit."]}, "run_times": ["a search for a fragment's poses with the learned potential PET-MAD (168 atoms): 1,967 s on 16 vCPUs (Intel Xeon).", "a search for a step's saddles with the learned potential PET-MAD, 2 runs (168 atoms): 2,795 to 3,062 s each on 16 vCPUs (Intel Xeon).", "rev-vdW-DF2 search for a saddle and its ends in our DFT code, with the learned potential PET-MAD choosing the steps, 3 runs (168 atoms): 2,221 to 4,346 s each on 16 vCPUs (AMD EPYC, Intel Xeon).", "rev-vdW-DF2 relaxation of a slab in our DFT code (126 atoms): 69 s on 16 vCPUs (Intel Xeon).", "rev-vdW-DF2 single point on a slab in our DFT code, with a search for lower electronic states, 3 runs (126 to 168 atoms): 41 to 1,360 s each on 16 vCPUs (AMD EPYC, Intel Xeon).", "r²SCAN+rVV10 single point on a slab in our DFT code, with a search for lower electronic states, 2 runs (126 to 168 atoms): 311 to 1,167 s each on 16 vCPUs (Intel Xeon).", "optB88-vdW single point on a slab in our DFT code, with a search for lower electronic states, 2 runs (126 to 168 atoms): 103 to 259 s each on 16 vCPUs (AMD EPYC, Intel Xeon).", "RPBE single point on a slab in our DFT code, with a search for lower electronic states, 2 runs (126 to 168 atoms): 60 to 196 s each on 16 vCPUs (AMD EPYC, Intel Xeon).", "searches for saddles and their ends with a learned potential, and not DFT (168 atoms): 34 s on one shared H100.", "rev-vdW-DF2 force constants of an adsorbate by finite differences in our DFT code, 7 runs (168 atoms): 882 to 2,986 s each on 16 vCPUs (AMD EPYC, Intel Xeon)."]}